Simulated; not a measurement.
{"formula": "Ba6TeSe5", "space_group": "C2/m", "property": "electric field gradients and quadrupole couplings", "method": {"name": "r²SCAN+rVV10", "program": "dft", "known_error": "In our tests on 74 crystals, 83 quadrupole couplings of various elements lay typically 10% from the measured ones, and within 25% four times in five, though small ones can be far off."}, "notes": ["The gradients are for atoms at rest. Vzz is the tensor's principal value of largest size. A coupling is the size of eQVzz/h, for the isotope's tabulated quadrupole moment Q (Stone, IAEA, INDC(NDS)-0833, 2021). A site's number counts its element's sites in the structure's order.", "Spin–orbit coupling is left out, which can move the gradients at and beside Te. In our tests it moved some heavy elements' by next to nothing, and Bi's in Bi₂Se₃ by over half.", "The remaining notes are on the crystal's structure and ground state.", "The gap in r²SCAN+rVV10 is typically 20 to 30% too narrow, by our tests.", "With spin–orbit coupling a gap in r²SCAN+rVV10 is usually too narrow, so it needn't be nearer the real one than the gap without."], "caution": "Some of these results are doubtful; see the notes after them.", "structure": {"cell": {"a": 8.182, "b": 14.168, "c": 8.178, "beta": 109.5}, "sites": [["Ba", "4i", 0.2577, 0, 0.7442], ["Ba", "8j", 0.2435, 0.3284, 0.7458], ["Te", "2a", 0, 0, 0], ["Se", "2d", 0, 0.5, 0.5], ["Se", "4g", 0, 0.3331, 0], ["Se", "4h", 0, 0.1647, 0.5]], "relaxed_in": "r²SCAN+rVV10", "starting_structure": "a calculated one from the Alexandria database"}, "values": {"sites": {"Ba1": {"Vzz_1e21_V_per_m2": -1.73, "asymmetry": 0.3, "Vzz_axis": "along its bonds to Se and Te", "isotope": "137Ba", "quadrupole_coupling_size_MHz": 9.9, "highest_NQR_line_MHz": 5.02}, "Ba2": {"Vzz_1e21_V_per_m2": -1.72, "asymmetry": 0.16, "Vzz_axis": "along its bonds to Se and Te", "isotope": "137Ba", "quadrupole_coupling_size_MHz": 9.79, "highest_NQR_line_MHz": 4.92}, "Te": {"Vzz_1e21_V_per_m2": -0.24, "asymmetry": 0.05}, "Se1": {"Vzz_1e21_V_per_m2": -1.86, "asymmetry": 0.91}, "Se2": {"Vzz_1e21_V_per_m2": 0.75, "asymmetry": 0.01}, "Se3": {"Vzz_1e21_V_per_m2": 1.19, "asymmetry": 0.07}}}, "ground_state": {"method": "r²SCAN+rVV10", "program": "dft", "energy_above_hull_meV_per_atom": 11, "magnetic_order": "none"}, "notes_on_the_results": {"notes": ["Where the asymmetry is near 1, Vzz's sign and axis say little."]}, "run_times": {"this_property": ["r²SCAN+rVV10 single point with electric field gradients (12 atoms, 100 k-points): 15 s on 16 vCPUs (AMD EPYC)."]}}